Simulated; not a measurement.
{"formula": "Ti3Al", "space_group": "P6_3/mmc", "property": "core-level shift in X-ray photoemission", "of": {"line": "Ti 2p", "reference": "titanium, in space group 194"}, "method": {"name": "r²SCAN without spin–orbit coupling, with a core electron lifted to the Fermi level on one atom in a supercell of 48 atoms, and the valence electrons relaxed (ΔSCF). Our own script subtracts the reference crystal's result", "program": "VASP 6.6.1", "known_error": "In our tests on 43 lines of metals it missed the measured shifts by 0.3 eV on average, and Pd's and Pt's in intermetallics were about 0.6 too high."}, "notes": ["A positive shift is a higher binding energy than the reference's. The initial-state part is from the level's depth in the ground state, and the screening part is positive where the hole is screened less well than in the reference. Satellites, vibrations and surfaces are left out.", "The level's depth is from the crystal's own cell, and the screening part from two runs of the supercell with the same settings, with the hole and without. There the hole's atom is a species of its own, and the others may have softer PAW files.", "The reference was calculated at its measured structure."], "caution": "The crystal's structure or ground state is in some doubt; see the notes after the results.", "structure": {"cell": {"a": 5.747, "c": 4.631}, "sites": [["Ti", "6h", 0.8298, 0.6596, 0.25], ["Al", "2c", "1/3", "2/3", 0.25]], "relaxed_in": "r²SCAN", "starting_structure": "a calculated one from the Materials Project"}, "values": {"binding_energy_from_the_fermi_level_eV": 453.47, "binding_energy_shift_eV": -0.33, "initial_state_part_eV": -0.34, "screening_part_eV": 0.01, "counted_from": "the Fermi level", "reference_counted_from": "the Fermi level"}, "ground_state": {"method": "r²SCAN", "program": "our DFT code", "energy_above_hull_meV_per_atom": 0, "magnetic_order": "none"}, "notes_on_the_results": {"notes": ["The remaining notes are on the crystal's structure and ground state.", "Only estimates put some other structures of this formula higher, so one may still be lower. They rest partly on a stored DFT result in VASP's r²SCAN, shifted by a fit to the scale of our DFT code's r²SCAN, and partly on a structure that a learned potential relaxed, and DFT didn't."]}, "run_times": {"this_property": ["VASP, r²SCAN ground state with its core levels, 2 runs: 37 s (2 atoms, 6,776 k-points) and 86 s (8 atoms, 891 k-points) on 16 vCPUs (AMD EPYC).", "VASP, r²SCAN ΔSCF core-level binding energy from a ground state and a core-hole run, 2 runs (4×4×4 k-mesh): 8.3 min (36 atoms) and 30 min (48 atoms) on 16 vCPUs (AMD EPYC).", "Together these used 11 vCPU-hours.", "Its runs, timed or not, include those on its reference."]}}